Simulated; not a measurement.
{"material": "amorphous Ti₀.₇Ba₀.₃O₁.₄₆N₀.₁₆ on GaN", "family": "amorphous insulators on GaN and silicon carbide", "design": {"channel": "GaN", "host": "Ti", "guest": "Ba", "share": 0.3, "nitrogen": 0.1}, "what": "one periodic stack of amorphous Ti₀.₇Ba₀.₃O₁.₄₆N₀.₁₆ and GaN(0001), with two interfaces", "formula": "Ba12Ga120Ti28H18N128O65", "method": "Quenched from the melt with the learned potential PET-MAD, and partly relaxed in r²SCAN with the channel's inner planes held. The barriers use this stack's line-up, HSE06 edges for the channel, and dielectric-dependent PBE0 edges for the vibrating glass. The channel is two mirrored halves, whose backs are capped with hydrogen and face each other across a gap.", "check_against_measurements": {"summary": "Barriers for holes were compared with 18 photoemission values from three groups, mostly of simple oxides on GaN. A change of insulator within one group's values was 0.63 eV off, against 1.03 eV for predicting no change, but among the metal oxides alone it was hardly better than predicting no change. Barriers for electrons failed the same check (1.6 eV off, no better than no change), and oxynitrides, the interface's own dipole and the other properties are unchecked.", "properties": {"barrier for holes": {"bar": "missed, with an error in a change of 0.63 eV, where 0.5 was allowed and predicting no change gives 1.03", "least_change_taken_as_resolved": "0.65 eV"}}, "failed": {"barrier for electrons": "an error in a change of 1.63 eV, against a bar of 0.50 and 1.60 for predicting no change"}}, "known_limit": "Against 12 measured cases on GaN and SiC, ten of this method's conduction edges were within about 0.8 eV, as often high as low. MgO's was about 3 eV too low, and that of an oxide of Al and Ti 1.5 eV too high. So a change in the barrier for electrons between insulators was no better than predicting none.", "caveats": ["By our own rule, a cell is partly crystallised if its cations' strongest Bragg peak is over half a perfect crystal's. Glassy ones have 0.15 to 0.4 of it, and some lie between.", "The hybrid's gaps of these glasses can miss those of real films by about 2 eV either way. Silica's is 9.9 eV against a measured 8.9 (Afanas'ev and Stesmans, 2000), and MgO's barriers on GaN are 2.3 eV for holes and 0.1 for electrons, against a measured 1.2 and 2.8 (Supardan and colleagues, 2019)."], "against_photoemission": "This very pair wasn't compared. In the check's TiO₂ on GaN, the insulator's conduction edge over the channel's valence edge is 0.53 eV above one group's measured value, and the barrier for holes is 0.34 eV above one group's measured value. Nitrogen moves the valence edge, and this design may miss by another amount.", "quench_ps": 13.8, "partly_crystallised": false, "strongest_bragg_peak_of_the_cations": 0.245, "barriers_ev": {"electrons": 0.723, "holes": 0.775}, "r2scan_gap_at_one_k_point_ev": 2.078, "largest_force_left_ev_angstrom": 0.106, "structure_from_learned_potential": {"lattice_angstrom": [[9.567, 5.524, 0.0], [-9.567, 5.524, 0.0], [0.0, 0.0, 46.145]], "sites_fractional": [["Ga", 0.9936, 0.4992, 0.6068], ["Ga", 0.1672, 0.8387, 0.6079], ["Ga", 0.9956, 0.9989, 0.6053], ["Ga", 0.1579, 0.3297, 0.6107], ["Ga", 0.3263, 0.6644, 0.61], ["Ga", 0.3371, 0.1968, 0.6058], ["Ga", 0.4911, 0.4969, 0.6128], ["Ga", 0.6458, 0.8076, 0.6079], ["Ga", 0.5043, 0.0036, 0.6107], ["Ga", 0.6671, 0.3393, 0.6073], ["Ga", 0.8278, 0.668, 0.6061], ["Ga", 0.8287, 0.1602, 0.6083], ["N", 0.1631, 0.6693, 0.5943], ["N", 0.3362, 0.013, 0.598], ["N", 0.1595, 0.1687, 0.5931], ["N", 0.3241, 0.4972, 0.5961], ["N", 0.4918, 0.8324, 0.5954], ["N", 0.5091, 0.3438, 0.5918], ["N", 0.6614, 0.6575, 0.5917], ["N", 0.8203, 0.9875, 0.5949], ["N", 0.6665, 0.1694, 0.5951], ["N", 0.8324, 0.5033, 0.5932], ["N", 0.0001, 0.8338, 0.5935], ["N", 0.9931, 0.331, 0.5948], ["Ga", 0.1667, 0.6669, 0.552], ["Ga", 0.3345, 0.0024, 0.553], ["Ga", 0.1659, 0.1677, 0.5512], ["Ga", 0.333, 0.4994, 0.5533], ["Ga", 0.4987, 0.833, 0.5524], ["Ga", 0.5023, 0.3363, 0.5509], ["Ga", 0.6654, 0.6647, 0.551], ["Ga", 0.8307, 0.9977, 0.5521], ["Ga", 0.6666, 0.1673, 0.5523], ["Ga", 0.8329, 0.5003, 0.5513], ["Ga", 0.9999, 0.8327, 0.5513], ["Ga", 0.9998, 0.333, 0.5522], ["N", 0.0, 0.5, 0.5379], ["N", 0.1667, 0.8333, 0.5379], ["N", 0.0, 0.0, 0.5379], ["N", 0.1667, 0.3333, 0.5379], ["N", 0.3333, 0.6667, 0.5379], ["N", 0.3333, 0.1667, 0.5379], ["N", 0.5, 0.5, 0.5379], ["N", 0.6667, 0.8333, 0.5379], ["N", 0.5, 0.0, 0.5379], ["N", 0.6667, 0.3333, 0.5379], ["N", 0.8333, 0.6667, 0.5379], ["N", 0.8333, 0.1667, 0.5379], ["Ga", 0.0, 0.5, 0.4955], ["Ga", 0.1667, 0.8333, 0.4955], ["Ga", 0.0, 0.0, 0.4955], ["Ga", 0.1667, 0.3333, 0.4955], ["Ga", 0.3333, 0.6667, 0.4955], ["Ga", 0.3333, 0.1667, 0.4955], ["Ga", 0.5, 0.5, 0.4955], ["Ga", 0.6667, 0.8333, 0.4955], ["Ga", 0.5, 0.0, 0.4955], ["Ga", 0.6667, 0.3333, 0.4955], ["Ga", 0.8333, 0.6667, 0.4955], ["Ga", 0.8333, 0.1667, 0.4955], ["N", 0.1667, 0.6667, 0.4816], ["N", 0.3333, 1.0, 0.4816], ["N", 0.1667, 0.1667, 0.4816], ["N", 0.3333, 0.5, 0.4816], ["N", 0.5, 0.8333, 0.4816], ["N", 0.5, 0.3333, 0.4816], ["N", 0.6667, 0.6667, 0.4816], ["N", 0.8333, 1.0, 0.4816], ["N", 0.6667, 0.1667, 0.4816], ["N", 0.8333, 0.5, 0.4816], ["N", 0.0, 0.8333, 0.4816], ["N", 1.0, 0.3333, 0.4816], ["Ga", 0.1667, 0.6667, 0.4392], ["Ga", 0.3333, 1.0, 0.4392], ["Ga", 0.1667, 0.1667, 0.4392], ["Ga", 0.3333, 0.5, 0.4392], ["Ga", 0.5, 0.8333, 0.4392], ["Ga", 0.5, 0.3333, 0.4392], ["Ga", 0.6667, 0.6667, 0.4392], ["Ga", 0.8333, 1.0, 0.4392], ["Ga", 0.6667, 0.1667, 0.4392], ["Ga", 0.8333, 0.5, 0.4392], ["Ga", 0.0, 0.8333, 0.4392], ["Ga", 1.0, 0.3333, 0.4392], ["N", 0.0, 0.5, 0.4253], ["N", 0.1667, 0.8333, 0.4253], ["N", 0.0, 0.0, 0.4253], ["N", 0.1667, 0.3333, 0.4253], ["N", 0.3333, 0.6667, 0.4253], ["N", 0.3333, 0.1667, 0.4253], ["N", 0.5, 0.5, 0.4253], ["N", 0.6667, 0.8333, 0.4253], ["N", 0.5, 0.0, 0.4253], ["N", 0.6667, 0.3333, 0.4253], ["N", 0.8333, 0.6667, 0.4253], ["N", 0.8333, 0.1667, 0.4253], ["Ga", 0.0, 0.5, 0.3829], ["Ga", 0.1667, 0.8333, 0.3829], ["Ga", 0.0, 0.0, 0.3829], ["Ga", 0.1667, 0.3333, 0.3829], ["Ga", 0.3333, 0.6667, 0.3829], ["Ga", 0.3333, 0.1667, 0.3829], ["Ga", 0.5, 0.5, 0.3829], ["Ga", 0.6667, 0.8333, 0.3829], ["Ga", 0.5, 0.0, 0.3829], ["Ga", 0.6667, 0.3333, 0.3829], ["Ga", 0.8333, 0.6667, 0.3829], ["Ga", 0.8333, 0.1667, 0.3829], ["N", 0.1667, 0.6667, 0.369], ["N", 0.3333, 1.0, 0.369], ["N", 0.1667, 0.1667, 0.369], ["N", 0.3333, 0.5, 0.369], ["N", 0.5, 0.8333, 0.369], ["N", 0.5, 0.3333, 0.369], ["N", 0.6667, 0.6667, 0.369], ["N", 0.8333, 1.0, 0.369], ["N", 0.6667, 0.1667, 0.369], ["N", 0.8333, 0.5, 0.369], ["N", 0.0, 0.8333, 0.369], ["N", 1.0, 0.3333, 0.369], ["H", 0.3333, 1.0, 0.3469], ["H", 0.1667, 0.1667, 0.3469], ["H", 0.3333, 0.5, 0.3469], ["H", 0.5, 0.8333, 0.3469], ["H", 0.6667, 0.6667, 0.3469], ["H", 0.6667, 0.1667, 0.3469], ["H", 0.8333, 0.5, 0.3469], ["H", 0.0, 0.8333, 0.3469], ["H", 1.0, 0.3333, 0.3469], ["Ga", 0.0022, 0.5029, 0.9985], ["Ga", 0.1716, 0.8337, 0.001], ["Ga", 0.0053, 0.0034, 0.9992], ["Ga", 0.1684, 0.3343, 0.0003], ["Ga", 0.3376, 0.6636, 0.9983], ["Ga", 0.3352, 0.1658, 0.0027], ["Ga", 0.5034, 0.4993, 0.0002], ["Ga", 0.6706, 0.8357, 0.9998], ["Ga", 0.5026, 0.001, 0.0001], ["Ga", 0.6686, 0.3338, 0.0023], ["Ga", 0.8371, 0.667, 0.0014], ["Ga", 0.8348, 0.1711, 0.9985], ["N", 0.172, 0.666, 0.0132], ["N", 0.3368, 0.9994, 0.0148], ["N", 0.1691, 0.1691, 0.0144], ["N", 0.3369, 0.4995, 0.0141], ["N", 0.5019, 0.8327, 0.0129], ["N", 0.501, 0.3338, 0.0151], ["N", 0.6696, 0.6676, 0.014], ["N", 0.8376, 0.0044, 0.0125], ["N", 0.6685, 0.1658, 0.0147], ["N", 0.8365, 0.5008, 0.0144], ["N", 0.003, 0.8354, 0.0141], ["N", 0.0016, 0.3361, 0.0128], ["Ga", 0.1676, 0.6661, 0.0557], ["Ga", 0.3341, 0.9996, 0.0568], ["Ga", 0.1666, 0.1671, 0.0565], ["Ga", 0.3339, 0.5002, 0.0561], ["Ga", 0.4999, 0.8328, 0.0557], ["Ga", 0.5002, 0.3339, 0.0569], ["Ga", 0.6669, 0.6667, 0.0563], ["Ga", 0.8342, 0.001, 0.0555], ["Ga", 0.6671, 0.1661, 0.0565], ["Ga", 0.8343, 0.5002, 0.0565], ["Ga", 0.0005, 0.8341, 0.0563], ["Ga", 0.9999, 0.3338, 0.0556], ["N", 0.0, 0.5, 0.0702], ["N", 0.1667, 0.8333, 0.0702], ["N", 0.0, 0.0, 0.0702], ["N", 0.1667, 0.3333, 0.0702], ["N", 0.3333, 0.6667, 0.0702], ["N", 0.3333, 0.1667, 0.0702], ["N", 0.5, 0.5, 0.0702], ["N", 0.6667, 0.8333, 0.0702], ["N", 0.5, 0.0, 0.0702], ["N", 0.6667, 0.3333, 0.0702], ["N", 0.8333, 0.6667, 0.0702], ["N", 0.8333, 0.1667, 0.0702], ["Ga", 0.0, 0.5, 0.1126], ["Ga", 0.1667, 0.8333, 0.1126], ["Ga", 0.0, 0.0, 0.1126], ["Ga", 0.1667, 0.3333, 0.1126], ["Ga", 0.3333, 0.6667, 0.1126], ["Ga", 0.3333, 0.1667, 0.1126], ["Ga", 0.5, 0.5, 0.1126], ["Ga", 0.6667, 0.8333, 0.1126], ["Ga", 0.5, 0.0, 0.1126], ["Ga", 0.6667, 0.3333, 0.1126], ["Ga", 0.8333, 0.6667, 0.1126], ["Ga", 0.8333, 0.1667, 0.1126], ["N", 0.1667, 0.6667, 0.1264], ["N", 0.3333, 1.0, 0.1264], ["N", 0.1667, 0.1667, 0.1264], ["N", 0.3333, 0.5, 0.1264], ["N", 0.5, 0.8333, 0.1264], ["N", 0.5, 0.3333, 0.1264], ["N", 0.6667, 0.6667, 0.1264], ["N", 0.8333, 1.0, 0.1264], ["N", 0.6667, 0.1667, 0.1264], ["N", 0.8333, 0.5, 0.1264], ["N", 0.0, 0.8333, 0.1264], ["N", 1.0, 0.3333, 0.1264], ["Ga", 0.1667, 0.6667, 0.1688], ["Ga", 0.3333, 1.0, 0.1688], ["Ga", 0.1667, 0.1667, 0.1688], ["Ga", 0.3333, 0.5, 0.1688], ["Ga", 0.5, 0.8333, 0.1688], ["Ga", 0.5, 0.3333, 0.1688], ["Ga", 0.6667, 0.6667, 0.1688], ["Ga", 0.8333, 1.0, 0.1688], ["Ga", 0.6667, 0.1667, 0.1688], ["Ga", 0.8333, 0.5, 0.1688], ["Ga", 0.0, 0.8333, 0.1688], ["Ga", 1.0, 0.3333, 0.1688], ["N", 0.0, 0.5, 0.1827], ["N", 0.1667, 0.8333, 0.1827], ["N", 0.0, 0.0, 0.1827], ["N", 0.1667, 0.3333, 0.1827], ["N", 0.3333, 0.6667, 0.1827], ["N", 0.3333, 0.1667, 0.1827], ["N", 0.5, 0.5, 0.1827], ["N", 0.6667, 0.8333, 0.1827], ["N", 0.5, 0.0, 0.1827], ["N", 0.6667, 0.3333, 0.1827], ["N", 0.8333, 0.6667, 0.1827], ["N", 0.8333, 0.1667, 0.1827], ["Ga", 0.0, 0.5, 0.2251], ["Ga", 0.1667, 0.8333, 0.2251], ["Ga", 0.0, 0.0, 0.2251], ["Ga", 0.1667, 0.3333, 0.2251], ["Ga", 0.3333, 0.6667, 0.2251], ["Ga", 0.3333, 0.1667, 0.2251], ["Ga", 0.5, 0.5, 0.2251], ["Ga", 0.6667, 0.8333, 0.2251], ["Ga", 0.5, 0.0, 0.2251], ["Ga", 0.6667, 0.3333, 0.2251], ["Ga", 0.8333, 0.6667, 0.2251], ["Ga", 0.8333, 0.1667, 0.2251], ["N", 0.1667, 0.6667, 0.239], ["N", 0.3333, 1.0, 0.239], ["N", 0.1667, 0.1667, 0.239], ["N", 0.3333, 0.5, 0.239], ["N", 0.5, 0.8333, 0.239], ["N", 0.5, 0.3333, 0.239], ["N", 0.6667, 0.6667, 0.239], ["N", 0.8333, 1.0, 0.239], ["N", 0.6667, 0.1667, 0.239], ["N", 0.8333, 0.5, 0.239], ["N", 0.0, 0.8333, 0.239], ["N", 1.0, 0.3333, 0.239], ["H", 0.3333, 1.0, 0.2611], ["H", 0.1667, 0.1667, 0.2611], ["H", 0.3333, 0.5, 0.2611], ["H", 0.5, 0.8333, 0.2611], ["H", 0.6667, 0.6667, 0.2611], ["H", 0.6667, 0.1667, 0.2611], ["H", 0.8333, 0.5, 0.2611], ["H", 0.0, 0.8333, 0.2611], ["H", 1.0, 0.3333, 0.2611], ["O", 0.1603, 0.3414, 0.7338], ["O", 0.2313, 0.7121, 0.7629], ["Ba", 0.868, 0.0014, 0.9174], ["Ti", 0.9843, 0.8334, 0.666], ["O", 0.7681, 0.7331, 0.7405], ["Ba", 0.7107, 0.6297, 0.853], ["O", 0.0119, 0.8482, 0.9189], ["O", 0.4707, 0.5598, 0.7379], ["O", 0.8404, 0.4936, 0.8628], ["O", 0.147, 0.6658, 0.819], ["N", 0.9154, 0.8842, 0.6975], ["Ti", 0.6825, 0.727, 0.6699], ["O", 0.2592, 0.0104, 0.9058], ["O", 0.2722, 0.651, 0.6491], ["O", 0.5949, 0.119, 0.7034], ["O", 0.8218, 0.1897, 0.9586], ["N", 0.967, 0.6663, 0.6919], ["O", 0.0156, 0.851, 0.7689], ["O", 0.3399, 0.1533, 0.962], ["Ti", 0.6102, 0.5359, 0.7333], ["O", 0.4823, 0.52, 0.8176], ["O", 0.0448, 0.4265, 0.8539], ["O", 0.3544, 0.6411, 0.9583], ["O", 0.3521, 0.3258, 0.919], ["O", 0.2948, 0.8563, 0.8657], ["Ba", 0.4019, 0.8531, 0.7239], ["O", 0.0928, 0.6758, 0.9064], ["Ba", 0.6859, 0.9696, 0.7981], ["Ti", 0.9902, 0.7939, 0.7249], ["Ti", 0.0279, 0.2894, 0.8267], ["O", 0.4247, 0.3335, 0.8655], ["O", 0.6841, 0.6979, 0.9077], ["O", 0.3284, 0.1974, 0.7969], ["Ba", 0.2221, 0.1339, 0.7443], ["Ti", 0.8073, 0.957, 0.725], ["O", 0.1429, 0.5772, 0.7011], ["O", 0.5074, 0.3273, 0.7231], ["O", 0.4426, 0.0933, 0.7526], ["Ti", 0.1209, 0.6487, 0.6658], ["Ti", 0.3324, 0.4742, 0.9411], ["O", 0.7853, 0.7918, 0.8051], ["O", 0.2361, 0.9098, 0.8], ["Ti", 0.5951, 0.2308, 0.7325], ["Ti", 0.4833, 0.168, 0.7938], ["O", 0.658, 0.8786, 0.6862], ["Ba", 0.3936, 0.1433, 0.6711], ["Ba", 0.005, 0.3984, 0.9116], ["O", 0.6446, 0.5636, 0.691], ["N", 0.9542, 0.6175, 0.7502], ["Ti", 0.3281, 0.8463, 0.827], ["Ti", 0.018, 0.1392, 0.6731], ["Ti", 0.6551, 0.1598, 0.9411], ["Ti", 0.9659, 0.5214, 0.836], ["Ti", 0.1723, 0.9942, 0.9411], ["Ti", 0.9924, 0.2473, 0.7463], ["Ti", 0.1128, 0.7396, 0.7832], ["Ti", 0.9656, 0.5195, 0.7194], ["Ba", 0.6156, 0.2204, 0.8645], ["O", 0.8209, 0.1217, 0.6479], ["Ti", 0.4812, 0.3024, 0.9414], ["N", 0.1696, 0.8407, 0.9599], ["Ba", 0.3082, 0.5446, 0.7837], ["O", 0.6853, 0.8231, 0.9598], ["O", 0.0422, 0.0299, 0.9599], ["O", 0.8861, 0.3748, 0.8093], ["O", 0.0177, 0.8397, 0.8586], ["O", 0.9677, 0.5138, 0.6473], ["O", 0.1709, 0.9042, 0.7176], ["O", 0.014, 0.0012, 0.6455], ["O", 0.1782, 0.3562, 0.9601], ["O", 0.4382, 0.7818, 0.8179], ["O", 0.689, 0.5076, 0.7684], ["Ba", 0.3929, 0.8191, 0.9178], ["O", 0.6455, 0.3156, 0.963], ["O", 0.1537, 0.8299, 0.6498], ["O", 0.9367, 0.0558, 0.7551], ["O", 0.3742, 0.322, 0.6386], ["O", 0.5566, 0.2395, 0.9157], ["O", 0.7747, 0.4108, 0.7062], ["O", 0.652, 0.9252, 0.7439], ["O", 0.5665, 0.3192, 0.8183], ["O", 0.0591, 0.2906, 0.7875], ["O", 0.5372, 0.0167, 0.6508], ["O", 0.9016, 0.6113, 0.8037], ["Ti", 0.1304, 0.8456, 0.8857], ["O", 0.899, 0.1202, 0.835], ["Ti", 0.7794, 0.5129, 0.6723], ["Ti", 0.8257, 0.7072, 0.7777], ["N", 0.5533, 0.666, 0.6418], ["O", 0.9192, 0.3724, 0.7486], ["O", 0.1003, 0.2962, 0.6497], ["O", 0.5187, 0.0071, 0.9596], ["N", 0.5129, 0.4943, 0.958], ["Ti", 0.2631, 0.3357, 0.8834], ["Ba", 0.3117, 0.4599, 0.6834], ["Ba", 0.0635, 0.0095, 0.8174], ["O", 0.2827, 0.4992, 0.9029], ["O", 0.688, 0.0972, 0.9076], ["O", 0.6703, 0.2641, 0.7707], ["O", 0.0938, 0.213, 0.8933], ["N", 0.8209, 0.6942, 0.6478], ["N", 0.8807, 0.1327, 0.7047], ["Ti", 0.6912, 0.0559, 0.6762], ["O", 0.2078, 0.3067, 0.8384], ["Ti", 0.678, 0.6672, 0.9446], ["O", 0.8368, 0.6655, 0.96], ["Ti", 0.015, 0.6954, 0.9412], ["Ti", 0.4048, 0.3454, 0.8265], ["Ti", 0.8312, 0.4444, 0.7766], ["O", 0.6721, 0.3719, 0.6477], ["O", 0.9985, 0.5361, 0.9592], ["O", 0.4943, 0.0474, 0.8187], ["O", 0.1738, 0.1749, 0.6907]]}, "structure_after_r2scan": {"lattice_angstrom": [[9.567, 5.524, 0.0], [-9.567, 5.524, 0.0], [0.0, 0.0, 46.145]], "sites_fractional": [["Ga", 0.9935, 0.4985, 0.6067], ["Ga", 0.1675, 0.8374, 0.6081], ["Ga", 0.9962, 0.9978, 0.6056], ["Ga", 0.1586, 0.3287, 0.6106], ["Ga", 0.3262, 0.6633, 0.6099], ["Ga", 0.3373, 0.195, 0.6061], ["Ga", 0.4914, 0.4958, 0.6127], ["Ga", 0.6466, 0.8069, 0.6081], ["Ga", 0.5055, 0.0025, 0.6108], ["Ga", 0.6677, 0.3385, 0.6069], ["Ga", 0.8287, 0.6677, 0.6063], ["Ga", 0.8295, 0.1596, 0.6084], ["N", 0.1631, 0.6683, 0.5942], ["N", 0.3371, 0.0121, 0.5981], ["N", 0.1598, 0.1677, 0.5932], ["N", 0.3249, 0.4965, 0.596], ["N", 0.4923, 0.8313, 0.5954], ["N", 0.509, 0.3426, 0.5916], ["N", 0.6625, 0.6573, 0.5917], ["N", 0.8213, 0.9871, 0.595], ["N", 0.6674, 0.1685, 0.5951], ["N", 0.8327, 0.503, 0.5931], ["N", 0.001, 0.8334, 0.5935], ["N", 0.9938, 0.3305, 0.5949], ["Ga", 0.1666, 0.6668, 0.552], ["Ga", 0.3347, 0.0024, 0.5531], ["Ga", 0.1659, 0.1676, 0.5513], ["Ga", 0.3329, 0.4993, 0.5532], ["Ga", 0.4988, 0.8329, 0.5525], ["Ga", 0.5023, 0.3363, 0.5509], ["Ga", 0.6657, 0.6648, 0.551], ["Ga", 0.8307, 0.9975, 0.5522], ["Ga", 0.6668, 0.1671, 0.5523], ["Ga", 0.8329, 0.5005, 0.5513], ["Ga", 1.0, 0.8327, 0.5514], ["Ga", 0.9998, 0.3329, 0.5523], ["N", 0.0, 0.5, 0.5379], ["N", 0.1667, 0.8333, 0.5379], ["N", 0.0, 0.0, 0.5379], ["N", 0.1667, 0.3333, 0.5379], ["N", 0.3333, 0.6667, 0.5379], ["N", 0.3333, 0.1667, 0.5379], ["N", 0.5, 0.5, 0.5379], ["N", 0.6667, 0.8333, 0.5379], ["N", 0.5, 0.0, 0.5379], ["N", 0.6667, 0.3333, 0.5379], ["N", 0.8333, 0.6667, 0.5379], ["N", 0.8333, 0.1667, 0.5379], ["Ga", 0.0, 0.5, 0.4955], ["Ga", 0.1667, 0.8333, 0.4955], ["Ga", 0.0, 0.0, 0.4955], ["Ga", 0.1667, 0.3333, 0.4955], ["Ga", 0.3333, 0.6667, 0.4955], ["Ga", 0.3333, 0.1667, 0.4955], ["Ga", 0.5, 0.5, 0.4955], ["Ga", 0.6667, 0.8333, 0.4955], ["Ga", 0.5, 0.0, 0.4955], ["Ga", 0.6667, 0.3333, 0.4955], ["Ga", 0.8333, 0.6667, 0.4955], ["Ga", 0.8333, 0.1667, 0.4955], ["N", 0.1667, 0.6667, 0.4816], ["N", 0.3333, 1.0, 0.4816], ["N", 0.1667, 0.1667, 0.4816], ["N", 0.3333, 0.5, 0.4816], ["N", 0.5, 0.8333, 0.4816], ["N", 0.5, 0.3333, 0.4816], ["N", 0.6667, 0.6667, 0.4816], ["N", 0.8333, 1.0, 0.4816], ["N", 0.6667, 0.1667, 0.4816], ["N", 0.8333, 0.5, 0.4816], ["N", 0.0, 0.8333, 0.4816], ["N", 1.0, 0.3333, 0.4816], ["Ga", 0.1667, 0.6667, 0.4392], ["Ga", 0.3333, 1.0, 0.4392], ["Ga", 0.1667, 0.1667, 0.4392], ["Ga", 0.3333, 0.5, 0.4392], ["Ga", 0.5, 0.8333, 0.4392], ["Ga", 0.5, 0.3333, 0.4392], ["Ga", 0.6667, 0.6667, 0.4392], ["Ga", 0.8333, 1.0, 0.4392], ["Ga", 0.6667, 0.1667, 0.4392], ["Ga", 0.8333, 0.5, 0.4392], ["Ga", 0.0, 0.8333, 0.4392], ["Ga", 1.0, 0.3333, 0.4392], ["N", 0.0, 0.5, 0.4253], ["N", 0.1667, 0.8333, 0.4253], ["N", 0.0, 0.0, 0.4253], ["N", 0.1667, 0.3333, 0.4253], ["N", 0.3333, 0.6667, 0.4253], ["N", 0.3333, 0.1667, 0.4253], ["N", 0.5, 0.5, 0.4253], ["N", 0.6667, 0.8333, 0.4253], ["N", 0.5, 0.0, 0.4253], ["N", 0.6667, 0.3333, 0.4253], ["N", 0.8333, 0.6667, 0.4253], ["N", 0.8333, 0.1667, 0.4253], ["Ga", 0.0, 0.5, 0.3829], ["Ga", 0.1667, 0.8333, 0.3829], ["Ga", 0.0, 0.0, 0.3829], ["Ga", 0.1667, 0.3333, 0.3829], ["Ga", 0.3333, 0.6667, 0.3829], ["Ga", 0.3333, 0.1667, 0.3829], ["Ga", 0.5, 0.5, 0.3829], ["Ga", 0.6667, 0.8333, 0.3829], ["Ga", 0.5, 0.0, 0.3829], ["Ga", 0.6667, 0.3333, 0.3829], ["Ga", 0.8333, 0.6667, 0.3829], ["Ga", 0.8333, 0.1667, 0.3829], ["N", 0.1667, 0.6667, 0.369], ["N", 0.3333, 1.0, 0.369], ["N", 0.1667, 0.1667, 0.369], ["N", 0.3333, 0.5, 0.369], ["N", 0.5, 0.8333, 0.369], ["N", 0.5, 0.3333, 0.369], ["N", 0.6667, 0.6667, 0.369], ["N", 0.8333, 1.0, 0.369], ["N", 0.6667, 0.1667, 0.369], ["N", 0.8333, 0.5, 0.369], ["N", 0.0, 0.8333, 0.369], ["N", 1.0, 0.3333, 0.369], ["H", 0.3333, 1.0, 0.3469], ["H", 0.1667, 0.1667, 0.3469], ["H", 0.3333, 0.5, 0.3469], ["H", 0.5, 0.8333, 0.3469], ["H", 0.6667, 0.6667, 0.3469], ["H", 0.6667, 0.1667, 0.3469], ["H", 0.8333, 0.5, 0.3469], ["H", 0.0, 0.8333, 0.3469], ["H", 1.0, 0.3333, 0.3469], ["Ga", 0.0022, 0.5034, 0.9985], ["Ga", 0.1713, 0.834, 0.0006], ["Ga", 0.0047, 0.0032, 0.9992], ["Ga", 0.1682, 0.3343, 1.0], ["Ga", 0.3376, 0.6634, 0.998], ["Ga", 0.3347, 0.1655, 0.0025], ["Ga", 0.503, 0.4989, 0.0001], ["Ga", 0.6704, 0.8354, 0.9997], ["Ga", 0.5022, 0.0006, 0.0005], ["Ga", 0.6679, 0.3333, 0.0023], ["Ga", 0.837, 0.6668, 0.0013], ["Ga", 0.8345, 0.1713, 0.9982], ["N", 0.1723, 0.6664, 0.0131], ["N", 0.3364, 0.9996, 0.0148], ["N", 0.1688, 0.1691, 0.0143], ["N", 0.3366, 0.4994, 0.014], ["N", 0.5019, 0.8322, 0.0129], ["N", 0.5004, 0.3333, 0.0151], ["N", 0.6697, 0.6676, 0.0139], ["N", 0.8373, 0.0045, 0.0124], ["N", 0.6687, 0.1658, 0.0147], ["N", 0.8362, 0.5006, 0.0144], ["N", 0.0028, 0.8353, 0.014], ["N", 0.0015, 0.3362, 0.0127], ["Ga", 0.1677, 0.6663, 0.0556], ["Ga", 0.3339, 0.9996, 0.0567], ["Ga", 0.1666, 0.1672, 0.0564], ["Ga", 0.3338, 0.5001, 0.056], ["Ga", 0.4997, 0.8326, 0.0557], ["Ga", 0.5, 0.3338, 0.0569], ["Ga", 0.6668, 0.6666, 0.0562], ["Ga", 0.8341, 0.0011, 0.0554], ["Ga", 0.6671, 0.1661, 0.0564], ["Ga", 0.8343, 0.5003, 0.0565], ["Ga", 0.0004, 0.834, 0.0562], ["Ga", 0.9999, 0.3338, 0.0555], ["N", 0.0, 0.5, 0.0702], ["N", 0.1667, 0.8333, 0.0702], ["N", 0.0, 0.0, 0.0702], ["N", 0.1667, 0.3333, 0.0702], ["N", 0.3333, 0.6667, 0.0702], ["N", 0.3333, 0.1667, 0.0702], ["N", 0.5, 0.5, 0.0702], ["N", 0.6667, 0.8333, 0.0702], ["N", 0.5, 0.0, 0.0702], ["N", 0.6667, 0.3333, 0.0702], ["N", 0.8333, 0.6667, 0.0702], ["N", 0.8333, 0.1667, 0.0702], ["Ga", 0.0, 0.5, 0.1126], ["Ga", 0.1667, 0.8333, 0.1126], ["Ga", 0.0, 0.0, 0.1126], ["Ga", 0.1667, 0.3333, 0.1126], ["Ga", 0.3333, 0.6667, 0.1126], ["Ga", 0.3333, 0.1667, 0.1126], ["Ga", 0.5, 0.5, 0.1126], ["Ga", 0.6667, 0.8333, 0.1126], ["Ga", 0.5, 0.0, 0.1126], ["Ga", 0.6667, 0.3333, 0.1126], ["Ga", 0.8333, 0.6667, 0.1126], ["Ga", 0.8333, 0.1667, 0.1126], ["N", 0.1667, 0.6667, 0.1264], ["N", 0.3333, 1.0, 0.1264], ["N", 0.1667, 0.1667, 0.1264], ["N", 0.3333, 0.5, 0.1264], ["N", 0.5, 0.8333, 0.1264], ["N", 0.5, 0.3333, 0.1264], ["N", 0.6667, 0.6667, 0.1264], ["N", 0.8333, 1.0, 0.1264], ["N", 0.6667, 0.1667, 0.1264], ["N", 0.8333, 0.5, 0.1264], ["N", 0.0, 0.8333, 0.1264], ["N", 1.0, 0.3333, 0.1264], ["Ga", 0.1667, 0.6667, 0.1688], ["Ga", 0.3333, 1.0, 0.1688], ["Ga", 0.1667, 0.1667, 0.1688], ["Ga", 0.3333, 0.5, 0.1688], ["Ga", 0.5, 0.8333, 0.1688], ["Ga", 0.5, 0.3333, 0.1688], ["Ga", 0.6667, 0.6667, 0.1688], ["Ga", 0.8333, 1.0, 0.1688], ["Ga", 0.6667, 0.1667, 0.1688], ["Ga", 0.8333, 0.5, 0.1688], ["Ga", 0.0, 0.8333, 0.1688], ["Ga", 1.0, 0.3333, 0.1688], ["N", 0.0, 0.5, 0.1827], ["N", 0.1667, 0.8333, 0.1827], ["N", 0.0, 0.0, 0.1827], ["N", 0.1667, 0.3333, 0.1827], ["N", 0.3333, 0.6667, 0.1827], ["N", 0.3333, 0.1667, 0.1827], ["N", 0.5, 0.5, 0.1827], ["N", 0.6667, 0.8333, 0.1827], ["N", 0.5, 0.0, 0.1827], ["N", 0.6667, 0.3333, 0.1827], ["N", 0.8333, 0.6667, 0.1827], ["N", 0.8333, 0.1667, 0.1827], ["Ga", 0.0, 0.5, 0.2251], ["Ga", 0.1667, 0.8333, 0.2251], ["Ga", 0.0, 0.0, 0.2251], ["Ga", 0.1667, 0.3333, 0.2251], ["Ga", 0.3333, 0.6667, 0.2251], ["Ga", 0.3333, 0.1667, 0.2251], ["Ga", 0.5, 0.5, 0.2251], ["Ga", 0.6667, 0.8333, 0.2251], ["Ga", 0.5, 0.0, 0.2251], ["Ga", 0.6667, 0.3333, 0.2251], ["Ga", 0.8333, 0.6667, 0.2251], ["Ga", 0.8333, 0.1667, 0.2251], ["N", 0.1667, 0.6667, 0.239], ["N", 0.3333, 1.0, 0.239], ["N", 0.1667, 0.1667, 0.239], ["N", 0.3333, 0.5, 0.239], ["N", 0.5, 0.8333, 0.239], ["N", 0.5, 0.3333, 0.239], ["N", 0.6667, 0.6667, 0.239], ["N", 0.8333, 1.0, 0.239], ["N", 0.6667, 0.1667, 0.239], ["N", 0.8333, 0.5, 0.239], ["N", 0.0, 0.8333, 0.239], ["N", 1.0, 0.3333, 0.239], ["H", 0.3333, 1.0, 0.2611], ["H", 0.1667, 0.1667, 0.2611], ["H", 0.3333, 0.5, 0.2611], ["H", 0.5, 0.8333, 0.2611], ["H", 0.6667, 0.6667, 0.2611], ["H", 0.6667, 0.1667, 0.2611], ["H", 0.8333, 0.5, 0.2611], ["H", 0.0, 0.8333, 0.2611], ["H", 1.0, 0.3333, 0.2611], ["O", 0.1614, 0.3357, 0.7335], ["O", 0.2367, 0.7094, 0.7637], ["Ba", 0.862, 0.9981, 0.9173], ["Ti", 0.9882, 0.8316, 0.6669], ["O", 0.7691, 0.7211, 0.7404], ["Ba", 0.7109, 0.6238, 0.8531], ["O", 0.0087, 0.8453, 0.9188], ["O", 0.4725, 0.5507, 0.7378], ["O", 0.8389, 0.4848, 0.863], ["O", 0.1472, 0.6605, 0.8198], ["N", 0.9199, 0.881, 0.6986], ["Ti", 0.6827, 0.7201, 0.6698], ["O", 0.2536, 0.013, 0.9052], ["O", 0.2711, 0.6465, 0.6488], ["O", 0.599, 0.1125, 0.704], ["O", 0.8188, 0.1871, 0.9582], ["N", 0.9692, 0.6608, 0.6919], ["O", 0.0148, 0.8413, 0.769], ["O", 0.3354, 0.1518, 0.9619], ["Ti", 0.6129, 0.5283, 0.7329], ["O", 0.4825, 0.5123, 0.8176], ["O", 0.0452, 0.4202, 0.8543], ["O", 0.3538, 0.6397, 0.9582], ["O", 0.354, 0.3268, 0.9187], ["O", 0.2939, 0.8574, 0.8661], ["Ba", 0.4023, 0.8482, 0.7238], ["O", 0.0938, 0.6762, 0.9063], ["Ba", 0.6836, 0.9617, 0.7978], ["Ti", 0.9923, 0.7867, 0.7257], ["Ti", 0.0263, 0.2843, 0.8263], ["O", 0.4224, 0.3253, 0.8657], ["O", 0.6832, 0.6952, 0.9077], ["O", 0.3285, 0.1919, 0.7965], ["Ba", 0.2262, 0.1296, 0.7436], ["Ti", 0.8105, 0.9536, 0.7249], ["O", 0.1423, 0.5685, 0.7008], ["O", 0.5107, 0.3188, 0.7234], ["O", 0.4435, 0.0844, 0.7527], ["Ti", 0.1201, 0.6437, 0.666], ["Ti", 0.3316, 0.4731, 0.9407], ["O", 0.7832, 0.7839, 0.8048], ["O", 0.2363, 0.9044, 0.8004], ["Ti", 0.5976, 0.2218, 0.7336], ["Ti", 0.4838, 0.1626, 0.7942], ["O", 0.6645, 0.876, 0.6854], ["Ba", 0.41, 0.1549, 0.6715], ["Ba", 0.0071, 0.3991, 0.9117], ["O", 0.6453, 0.5563, 0.6905], ["N", 0.9578, 0.6081, 0.7504], ["Ti", 0.3284, 0.8427, 0.8276], ["Ti", 0.0224, 0.1369, 0.673], ["Ti", 0.6501, 0.1554, 0.9412], ["Ti", 0.9665, 0.5145, 0.8365], ["Ti", 0.1681, 0.9943, 0.9408], ["Ti", 0.994, 0.2412, 0.7463], ["Ti", 0.1153, 0.7331, 0.7839], ["Ti", 0.9652, 0.5115, 0.719], ["Ba", 0.6087, 0.2111, 0.8649], ["O", 0.8237, 0.1219, 0.6479], ["Ti", 0.4791, 0.3005, 0.9414], ["N", 0.1708, 0.842, 0.9595], ["Ba", 0.3107, 0.5392, 0.784], ["O", 0.6845, 0.8215, 0.9598], ["O", 0.037, 0.027, 0.9598], ["O", 0.8927, 0.3702, 0.8091], ["O", 0.0132, 0.8353, 0.8586], ["O", 0.9656, 0.5117, 0.647], ["O", 0.1716, 0.8969, 0.7175], ["O", 0.0141, 0.997, 0.6457], ["O", 0.1778, 0.3541, 0.9598], ["O", 0.4376, 0.7762, 0.8186], ["O", 0.6915, 0.4974, 0.7681], ["Ba", 0.3902, 0.8205, 0.9181], ["O", 0.6415, 0.3125, 0.9633], ["O", 0.1533, 0.8251, 0.6497], ["O", 0.9381, 0.0506, 0.7554], ["O", 0.3753, 0.3209, 0.6386], ["O", 0.5566, 0.2378, 0.9159], ["O", 0.7765, 0.4061, 0.7051], ["O", 0.652, 0.9156, 0.7436], ["O", 0.5651, 0.3124, 0.8189], ["O", 0.0626, 0.2863, 0.7874], ["O", 0.5398, 0.0146, 0.6508], ["O", 0.901, 0.6037, 0.8039], ["Ti", 0.1277, 0.845, 0.8856], ["O", 0.8977, 0.1139, 0.8343], ["Ti", 0.7845, 0.5103, 0.6717], ["Ti", 0.8251, 0.6977, 0.778], ["N", 0.5546, 0.6626, 0.6417], ["O", 0.9131, 0.3602, 0.748], ["O", 0.1029, 0.2942, 0.6496], ["O", 0.514, 0.0053, 0.9601], ["N", 0.5119, 0.4929, 0.958], ["Ti", 0.2609, 0.3312, 0.8832], ["Ba", 0.3119, 0.4571, 0.6835], ["Ba", 0.0613, 0.0045, 0.8165], ["O", 0.2804, 0.4961, 0.9025], ["O", 0.6722, 0.0807, 0.9081], ["O", 0.6708, 0.2543, 0.772], ["O", 0.0927, 0.2093, 0.8939], ["N", 0.8236, 0.6935, 0.6479], ["N", 0.8852, 0.1291, 0.7049], ["Ti", 0.6936, 0.0521, 0.676], ["O", 0.2068, 0.3013, 0.8386], ["Ti", 0.6776, 0.6656, 0.9447], ["O", 0.8364, 0.6645, 0.9601], ["Ti", 0.0157, 0.6958, 0.9411], ["Ti", 0.4027, 0.3377, 0.8267], ["Ti", 0.8334, 0.4375, 0.7766], ["O", 0.6721, 0.3699, 0.6471], ["O", 0.999, 0.5369, 0.9593], ["O", 0.4932, 0.0405, 0.819], ["O", 0.1797, 0.172, 0.6899]]}, "definitions": "The barrier for holes is the channel's valence edge less the insulator's, and that for electrons is the insulator's conduction edge less the channel's. By our own rule, the glass's valence edge passes over one filled level for every 20 anions, which in oxides usually puts it 0.2 to 0.7 eV under the highest, and with nitrogen can put it further. Its conduction edge passes over up to as many empty levels that are spread over fewer than ten atoms.", "run_times": ["r²SCAN and HSE06 on the channel's crystal (4 atoms): 11 s on 16 vCPUs (Intel Xeon).", "melt, quench and vibrations of the glass with PET-MAD, 6 runs (97 atoms): 1,449 to 1,665 s each on 4 vCPUs (AMD EPYC).", "r²SCAN relaxation of the glass in the DFT code, 6 runs (97 atoms): 287 to 1,271 s each on 16 vCPUs (Intel Xeon).", "levels of the glass in the DFT code, once with HSE06 and twice with dielectric-dependent PBE0, 6 runs (97 atoms): 453 to 743 s each on 16 vCPUs (Intel Xeon).", "melt and quench of the insulator on the channel with PET-MAD, 10 runs (281 atoms): 1,056 to 3,447 s each on 16 vCPUs (AMD EPYC).", "r²SCAN relaxation of the stack in the DFT code, 10 runs (371 atoms): 430 to 963 s each on 16 vCPUs (Intel Xeon)."]}